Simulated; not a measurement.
{"formula": "Au3SbS3", "space_group": "R3c", "property": "self-trapping of a carrier as a small polaron", "of": {"carrier": "hole"}, "method": {"name": "r²SCAN supercell at one k-point, searched from several distortions in PBEsol, with the carrier's self-interaction avoided by taking its energy from an orbital of the distorted, neutral cell and its forces from a run with a twentieth of it", "program": "VASP 6.6.1, with our DFT code for the permittivities", "known_error": "In 34 cases in oxides and halides, of which only three were free holes, it agreed with measurement on whether a carrier traps itself."}, "notes": ["A starting distortion around a single atom was calculated for Au, S and Sb.", "The values leave out spin–orbit coupling.", "The remaining notes are on the crystal's structure and ground state.", "The gap in r²SCAN is typically 20 to 30% too narrow, by our tests."], "caution": "The crystal's structure or ground state is in some doubt; see the notes after the results.", "values": {"trapping_energy_eV": 0.0}, "structure": {"cell": {"a": 10.952, "c": 9.267}, "sites": [["Au", "18b", 0.0628, 0.281, 0], ["Sb", "6a", 0, 0, 0.3147], ["S", "18b", 0.2102, 0.4445, 0.831]], "relaxed_in": "r²SCAN", "starting_structure": "a guess, made by putting other elements into another crystal's structure, and relaxing or resizing it with learned potentials"}, "ground_state": {"method": "r²SCAN", "program": "our DFT code", "energy_above_hull_meV_per_atom": 3, "magnetic_order": "none"}, "notes_on_the_results": {"notes": ["The supercell has 56 atoms, and its images lie 11.0 Å apart. In that cell, at one mean-value k-point, away from Γ, VASP relaxed four starting distortions with PBEsol, in which none bound the hole, and then the likeliest of them with r²SCAN. In r²SCAN, at that k-point, the undistorted cell's highest filled orbital is 46% on Au, 45% on S and 9% on Sb, counting only what lies within spheres about the atoms.", "No self-trapped hole was found. From the likeliest starting structure it spread too far to count as localised in both functionals, even when the forces that it exerts on the atoms were artificially increased. So the trapping energy is given as 0. A large polaron, wider than the cell, isn't ruled out.", "The remaining notes are on the crystal's structure and ground state.", "Learned potentials relaxed some other structures of this formula and put them higher, and DFT didn't calculate them, so one may still be lower."]}, "run_times": {"this_property": ["Our DFT code, r²SCAN single point (14 atoms, 54 k-points): 14 s on 4 vCPUs (Intel Xeon).", "Our DFT code, r²SCAN DFPT Γ-point phonons, permittivity and Born charges with their ground state (14 atoms, 54 k-points, further k-points of its own for the field's response): 61 s on 16 vCPUs (AMD EPYC)."]}}